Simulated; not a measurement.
{"formula": "MgNbIrZn", "space_group": "F-43m", "property": "Bader charges", "method": {"name": "r²SCAN, with Bader's analysis of the density", "program": "our DFT code", "known_error": "In our tests on over 100 crystals, our DFT code's and VASP's mean charges of an element differed by 0.01 e in the median, and by about 0.3 e at most, in perchlorates, where our DFT code's match a calculation with all the electrons."}, "notes": ["A Bader charge is not an oxidation state: in a salt it's usually smaller, and in an alloy it also counts how the atoms share the space.", "Our own script averages the atoms' charges, and gives any maximum of the density on a bond between two like atoms of a non-metal or metalloid to those atoms.", "The values leave out spin–orbit coupling.", "The remaining notes are on the crystal's structure and ground state.", "In an intermetallic compound, boride, carbide or silicide of a transition metal, the gap in r²SCAN can be too wide as well as too narrow."], "values": {"mean_charges_e": {"Mg": 1.57, "Nb": 0.86, "Ir": -2.25, "Zn": -0.17}, "mean_basin_volumes_Å3": {"Mg": 5.2, "Nb": 15.7, "Ir": 25.8, "Zn": 14.5}}, "structure": {"cell": {"a": 6.256}, "sites": [["Mg", "4a", 0, 0, 0], ["Nb", "4c", 0.25, 0.25, 0.25], ["Ir", "4b", 0.5, 0.5, 0.5], ["Zn", "4d", 0.75, 0.75, 0.75]], "relaxed_in": "r²SCAN", "starting_structure": "a calculated one from the Open Quantum Materials Database"}, "ground_state": {"method": "r²SCAN", "program": "our DFT code", "energy_above_hull_meV_per_atom": 67, "magnetic_order": "none"}, "run_times": {"this_property": ["Our DFT code, r²SCAN single point with Bader charges (4 atoms, 9×9×9 k-mesh): 9 s on 4 vCPUs (Intel Xeon)."]}}